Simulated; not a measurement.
{"formula": "SrNiF6", "space_group": "R-3m", "property": "point defect", "of": {"defect": "Mn on Ni's site"}, "method": {"name": "r²SCAN supercell at one k-point, searched from several starting structures in PBEsol, relaxed in VASP, given its energies by single points in our DFT code, corrected for its size, and set against HSE06's band edges", "program": "VASP 6.6.1 for the supercells' structures, with our DFT code for their energies, our DFT code for the band edges and the permittivity, and pydefect 0.10.1 for the correction", "known_error": "Twenty-nine levels of Ti to Cu, nearly all in tetrahedral semiconductors, were 0.2 eV from measured ones on average, but both in gaps of over 3.5 eV were 0.8 too high; formation energies were 0.5 eV off for Schottky and Frenkel pairs, nearly all in halides, and a like calculation of neutral oxygen vacancies was 0.8 eV off. All those tests but the oxygen vacancies' had VASP's energies for the supercells, and not our DFT code's. The cells weren't relaxed again in our DFT code, which would usually change the energies only slightly."}, "notes": ["Charges from +3 to +1 were calculated, in a supercell of 72 atoms whose images lie 9.7 Å apart. There, at one mean-value k-point, away from Γ, VASP relaxed 15 defect structures with PBEsol, and then, with r²SCAN, the best at each charge that the defect held. A relaxation stops, often at its first step in the second functional, once it is predicted to gain under 4 meV more in the first or 8 meV in the second, and that gain is counted. One that runs out of steps may have up to 50 meV left. The size correction (after Kumagai and Oba) uses a static permittivity of 7.5 to 10.2 by axis.", "Only the nearest neighbours are listed, so longer bonds may be left out. The host's Ni may turn high-spin beside a defect, which wasn't sought, so lower states may have been missed. In such a compound of Ni, HSE06's gap may be too wide as well as too narrow, and the levels' depths err with it. The edges' error also passes into the formation energies of charged states, and of those with a shallow or localised carrier.", "The remaining notes are on the crystal's structure and ground state.", "The gap of a halide in r²SCAN is typically 25 to 35% too narrow, by our tests."], "caution": "Some of these results are doubtful; see the notes after them.", "structure": {"cell": {"a": 7.106, "c": 6.625}, "sites": [["Sr", "3a", 0, 0, 0], ["Ni", "3b", 0, 0, 0.5], ["F", "18h", 0.115, 0.885, 0.6614]], "relaxed_in": "r²SCAN", "starting_structure": "a measured one from the Crystallography Open Database"}, "values": {"host_band_gap_eV": 3.94, "stable_charges": null, "transition_levels": [{"charges": "+3/+2", "above_valence_band_eV": null, "below_conduction_band_eV": null}], "formation_energy_with_fermi_level_at_valence_band_top_eV": {"+3": -1.02, "+2": null}, "formation_energy_with_fermi_level_in_mid_gap_eV": null, "growth_for_these_energies": {"favours_the_defect": "most", "chemical_potentials_from_elements_at_0_K_eV": {"Mn": -9.21, "Ni": -4.49}, "in_equilibrium_with": ["solid SrMnF₆ (structure by analogy)"]}}, "ground_state": {"method": "r²SCAN", "program": "our DFT code", "energy_above_hull_meV_per_atom": 0, "magnetic_order": "none"}, "notes_on_the_results": {"notes": ["Aligned by the mean electrostatic potential, HSE06's valence-band top lies 1.26 eV below r²SCAN's, and its conduction-band bottom 0.69 eV above r²SCAN's, whose gap is 1.98 eV with the supercell's settings. Unless it is said below, a deep level stays put while those edges move, so its depth changes by that edge's shift.", "The formation energies and levels are from single points in our DFT code with r²SCAN, at the same k-point, on the structures that VASP relaxed: the perfect cell's and the defect's at charges of +3 and +1. The elements' energies are our DFT code's too, as the chemical potentials are. The structures, the spins, the orbitals that decide which states count and the band masses are VASP's. So are r²SCAN's own gap and band edges above. Any other structure's energy is VASP's, plus the two codes' difference at the nearest of those charges.", "The level (+3/+2) isn't settled: at a charge of +2, not every starting structure settled in the search for a distortion that traps its electron. It isn't known whether the defect can turn negative. At a charge of +1 the hole has a wide orbital made of the band's own states, so that hole's energy is counted from the valence-band top, and moves with it from r²SCAN to HSE06.", "At a charge of +3, it has 6 F at 1.75 Å, where Ni had 6 F at 1.77 Å. At a charge of +1, with two unpaired electrons and 79% of the atoms' spin on one Mn, it has 6 F at 1.78 Å, where Ni had 6 F at 1.77 Å.", "Where Mn has a partly filled d or f shell, its levels are less sure, since r²SCAN misplaces such a shell. At a charge of +3 a state with four unpaired electrons lay lowest in PBEsol, but had some of its charge in a band. So the one that was kept, with no unpaired electrons, may be an excited state, and that charge more stable than it seems. This method has missed carriers that trap themselves on low-spin Co in its oxides, so it may miss one on Ni here, and a level near a band edge may in truth be deeper. Not every starting structure settled in the search for a distortion that traps an electron at a charge of +3, so a lower state at a charge of +2 may have been missed.", "These further numbers aren't settled. A state at a charge of +2 isn't counted, since some of the charge is in a band. If it is counted, then by r²SCAN's own states, at +3, +2 and +1, (+3/+1) lies 0.54 eV above the valence-band top, and the metastable (+3/+2) lies 1.45 eV above the valence-band top. A carrier in a wide orbital is counted from its band edge there, and moves with it from r²SCAN to HSE06. The energy of so spread a hole depends on the cell. At its one k-point, the perfect crystal's highest filled level lies 0.03 eV below the valence-band top.", "Whether a charge more negative than +2 is stable isn't known, since that turns on an energy that this method can't give.", "These numbers aren't settled, and are only for information. The charges that came out stable are +3, +1 and 0. With the Fermi level at the valence-band top, the formation energy came out at 2.67 eV or less at a charge of +2, 0.06 eV at +1 and 3.75 eV or less at 0. A bound isn't a run's energy, but that of the next charge with a weakly bound carrier added. Counted from the valence-band top, the runs put the level (+3/+1) at 0.54 eV. In mid-gap the formation energy came out at 2.03 eV.", "F₂ is taken as no richer than at 1000 K and 1 bar, and all else is at 0 K. With the Fermi level less than 0.34 eV above the valence-band top its energy is below zero, so it would form until it had pushed the Fermi level back.", "The remaining notes are on the crystal's structure and ground state.", "An estimate puts this formula's other structure higher. It rests on a stored DFT result in our DFT code's r²SCAN."]}, "run_times": {"this_property": ["Our DFT code, r²SCAN single point (8 atoms, 100 k-points): 7 s on 4 vCPUs (AMD EPYC).", "Our DFT code, HSE06 single point with band energies (8 atoms, 5×5×5 k-mesh, bands at 3 k-points): 30 s on 16 vCPUs (AMD EPYC).", "Our DFT code, r²SCAN single point with band energies (8 atoms, 176 k-points, bands at 4 k-points): 6 s on 4 vCPUs (AMD EPYC).", "Our DFT code, r²SCAN DFPT Γ-point phonons, permittivity and Born charges with their ground state (8 atoms, 160 k-points, further k-points of its own for the field's response): 22 s on 16 vCPUs (AMD EPYC).", "pydefect, finite-size charge corrections, 20 runs: 2 to 3 s each on 4 vCPUs, summing to 56 s.", "Our DFT code, r²SCAN single point, 3 runs (72 atoms, 1 k-point): from 32 s to 65 s (spin-polarised, charged cell) on 4 vCPUs (Intel Xeon), summing to 2.2 min.", "Its runs, timed or not, include those on the perfect crystal, and any on an element, but not those behind its hull of competing phases."]}}